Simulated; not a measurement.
{"film": "amorphous InGaZnO₄", "defect": "one H in an oxygen vacancy", "method": "Plane-wave PAW DFT in VASP 6.6.1, with the potentials In_d, Ga_d_GW, Zn, O and H, at 450 eV, in a periodic amorphous cell of about 72 metal atoms, made self-consistent at the one k-point (¼, ¼, ¼). Each run begins with a rough one in PBEsol, which in a charged cell gives a BRMIX warning, as it starts from neutral atoms. Every run is a single point at a structure that r²SCAN relaxed in our DFT code, in a cell that a learned potential had quenched. A defect's structure is a minimum from a search about one site. It needn't be the lowest there, nor its charge the stable one. The cell has one defect for about 100 O, and a uniform background cancels any charge. Its O are matched to the perfect film's by the least movement, which also names any vacant site, and a distance from the defect is from the nearest of that site and its H. r²SCAN and LAK are meta-GGAs, and HSE06 is a screened hybrid. A hyperfine coupling, as ESR or ENDOR sees it, is between the cell's one unpaired electron and a nucleus, with the atoms at rest, scalar relativity and no spin–orbit coupling. It has an isotropic (Fermi contact) part and a dipolar one, and its principal values include both. The core's polarisation is included for O, and left out for the metals. The nuclear g-factors are 5.586 for ¹H, −0.758 for ¹⁷O, 1.231 for ¹¹⁵In, 1.344 for ⁶⁹Ga and 0.350 for ⁶⁷Zn, from PySCF's table. An atom's spin is that within its own sphere, so the atoms' spins add up to less than one, and H's small sphere holds only about 37% of a neutral H atom's. The spread is the share of the atoms over which the spin lies, by the participation ratio of their spins' sizes. The pattern's standard deviation is that in field of all the ESR lines together, resolved splittings included, from the couplings of all the cell's In, Ga and H, taken as those isotopes, over all directions, at a g of 2 and in a much greater field. It isn't one line's width, and where one nucleus gives most of it, ESR may see separate lines. In, Ga and Zn count as bonded to O within 2.65, 2.35 and 2.5 Å, and to H within 2.45, 2.2 and 2.25, and H to O within 1.3.", "film's_making": "The film is modelled by 8 cubic, periodic and stoichiometric cells of 168 atoms, with no surface and no hydrogen of their own. A learned potential cooled each from a melt, at 10 K/ps from 1,900 to 700 K, at no pressure. r²SCAN relaxed the cells to zero pressure, though a cube keeps a shear stress of about 1 GPa, and aged them: it put a vacancy (neutral, and +2) or a proton at each O, or a hydride beside each metal atom, relaxed, undid that and relaxed again, and kept any form that was over 0.04 eV lower with no O–O or metal–metal bond. A wider search can still find lower ones. A sputtered or ALD film isn't made so, and its structure may differ.", "known_errors": "Such a form is almost never the stable one, and many sites have none. Of about 2,100, 99% lay over the mean of the two neighbouring charges in HSE06, and a neutral H atom by 1.7 to 3.2 eV. In eight small radicals in r²SCAN, each element's largest principal values were on average within 3% of those of PySCF with all electrons. In another, whose spin lies in a p orbital of O, r²SCAN's isotropic part there was 50% too large, and HSE06's 4%. At a Zn with spin in its d shell, the core's term that is left out can exceed the isotropic coupling. In six defects' cells in r²SCAN, four k-points moved the largest isotropic coupling by at most 3%, though in three the gap closed, so a larger cell, which wasn't tried, might not hold the electron so. LAK's and HSE06's values are at r²SCAN's structure, and would differ at their own. No second code has repeated a film.", "lab_check": "Against the largest principal values at ten nuclei, of interstitial Zn in ZnSe, H in CaF₂, muonium in MgO and the radicals ZnH, GaO and InO, HSE06's median miss was 5%, with eight within 30%, which passes our bars of 15% and three quarters. r²SCAN's was 5%, and LAK's 6%. But the only Ga and In among them, in GaO and InO, were 46 and 68% too small in HSE06, 30 and 44% in r²SCAN, and 10 and 12% in LAK. We found no measured coupling of a vacancy, or in a film.", "series": "Hyperfine couplings: single H atoms in oxygen vacancies in amorphous InGaZnO₄", "cell": {"name": "cell 2, site 148", "atoms_with_no_defect": "In24 Ga24 Zn24 O96", "side_Å": 12.93, "film's_density_g/cm³": 5.84}, "charge": "0", "hydrogen_is": "H on metal", "metals_about_the_vacant_site_in_the_perfect_film": "In2GaZn", "atoms_within_4_Å_of_the_defect_or_described_below,_by_their_numbers_in_this_cell,_xyz_in_Å": "the vacant site: -0.68 0.16 0.11; H 167: 0.00 0.00 0.00; Ga 24: 0.98 1.10 -0.72; In 13: -0.28 -1.50 -1.40; In 5: -1.67 -0.89 1.80; Zn 64: -2.79 0.80 -0.34; O 93: 1.61 1.55 1.09; O 112: 0.32 0.37 -2.44; O 146: -2.20 -0.62 -1.72; O 142: -0.53 -2.48 0.47; O 126: -2.27 2.50 0.48; O 129: 2.72 0.47 -1.30; O 120: 0.45 2.89 -0.98; O 131: 1.72 -2.47 -1.24; O 115: -0.17 -0.46 3.31; Zn 55: -1.49 0.78 -3.05; Zn 53: 0.96 1.22 3.06; O 78: -4.05 -0.03 1.00; Ga 33: -1.37 3.48 -0.83; O 135: -2.14 2.40 -2.21; Ga 30: 3.22 -1.37 -1.04; Zn 56: 1.25 -3.45 0.44; O 85: 3.54 -1.16 0.74; In 21: 3.58 0.97 0.92; In 4: 1.03 3.71 1.04; In 2: -4.61 -1.22 4.45", "about_this_form": ["This form is a minimum in r²SCAN, but not in HSE06. Relaxing it in HSE06 in our DFT code led to another structure, with a move of 0.7 Å and a formation energy about 0.3 eV lower, whose highest electron lies in the conduction band. All values here, HSE06's included, are at r²SCAN's structure.", "In r²SCAN this form's highest filled level lies over the conduction edge or within 0.3 eV of it, so in a larger cell the band may take its electrons."], "electrons": "one more than O²⁻, OH⁻, H⁻ and H₂ need", "spin's_spread": {"r²SCAN": 0.034, "LAK": 0.031, "HSE06": 0.026}, "atom_with_the_most_spin_in_its_sphere": {"r²SCAN": "In 5", "LAK": "In 5", "HSE06": "In 5"}, "nuclei,_which_are_any_H_and_the_atoms_with_the_most_spin_or_contact_density": [{"nucleus": "¹H of atom 167", "neighbours_(and_how_many_O_each_metal_has)": "Ga at 1.64 Å (4 O), In at 2.07 Å (5 O); nearest O at 2.49 and 2.49 Å", "spin_in_s,_p_and_d": {"r²SCAN": "0.009 0.002 0.000", "LAK": "0.007 0.002 0.000", "HSE06": "0.007 0.002 0.000"}, "isotropic_coupling_MHz": {"r²SCAN": 36.4, "LAK": 30.1, "HSE06": 28.3}, "principal_values_MHz": {"r²SCAN": [30.5, 31.4, 47.3], "LAK": [23.9, 24.8, 41.7], "HSE06": [21.7, 22.6, 40.4]}}, {"nucleus": "¹¹⁵In of atom 5", "neighbours": "O at 2.15, 2.17, 2.27 and 2.37 Å; nearest metal Zn at 2.95 Å", "from_the_defect_Å": 2.23, "in_the_perfect_film": "O at 2.12, 2.18, 2.18, 2.20, 2.27 and 2.30 Å; nearest metal Zn at 3.08 Å", "moved_from_there_Å": 0.15, "spin_in_s,_p_and_d": {"r²SCAN": "0.203 0.076 -0.001", "LAK": "0.220 0.085 -0.005", "HSE06": "0.244 0.077 0.002"}, "isotropic_coupling_MHz": {"r²SCAN": 6574, "LAK": 6909, "HSE06": 7071}, "principal_values_MHz": {"r²SCAN": [6499, 6501, 6722], "LAK": [6822, 6824, 7082], "HSE06": [6989, 6991, 7232]}}, {"nucleus": "¹⁷O of atom 78", "neighbours_(and_how_many_O_each_metal_has)": "Zn at 1.96 Å (5 O), Zn at 2.01 Å (4 O), In at 2.11 Å (5 O), Ga at 2.18 Å (5 O)", "from_the_defect_Å": 3.49, "in_the_perfect_film": "Zn at 1.99 Å (4 O), Zn at 1.99 Å (6 O), In at 2.11 Å (5 O), In at 2.20 Å (6 O)", "moved_from_there_Å": 0.62, "spin_in_s,_p_and_d": {"r²SCAN": "0.009 0.061 0.000", "LAK": "0.009 0.064 0.000", "HSE06": "0.009 0.061 0.000"}, "isotropic_coupling_MHz": {"r²SCAN": -80, "LAK": -82, "HSE06": -82}, "principal_values_MHz": {"r²SCAN": [-67, -68, -104], "LAK": [-70, -71, -106], "HSE06": [-70, -70, -107]}}, {"nucleus": "¹⁷O of atom 115", "neighbours_(and_how_many_O_each_metal_has)": "Ga at 1.97 Å (4 O), Zn at 2.04 Å (4 O), Zn at 2.09 Å (4 O), In at 2.17 Å (4 O)", "from_the_defect_Å": 3.3, "in_the_perfect_film": "Zn at 2.03 Å (4 O), Ga at 2.05 Å (4 O), Zn at 2.07 Å (4 O), In at 2.12 Å (6 O)", "moved_from_there_Å": 0.05, "spin_in_s,_p_and_d": {"r²SCAN": "0.006 0.044 0.000", "LAK": "0.006 0.048 0.000", "HSE06": "0.006 0.045 0.000"}, "isotropic_coupling_MHz": {"r²SCAN": -52.9, "LAK": -52.3, "HSE06": -53.5}, "principal_values_MHz": {"r²SCAN": [-44.0, -44.1, -70.5], "LAK": [-43.4, -43.7, -69.8], "HSE06": [-44.0, -44.2, -72.2]}}, {"nucleus": "⁶⁹Ga of atom 24", "neighbours": "O at 1.89, 1.94, 1.97 and 1.99 Å; H at 1.64 Å; nearest metal In at 2.97 Å", "from_the_defect_Å": 1.64, "in_the_perfect_film": "O at 1.89, 1.90, 1.94, 1.96 and 2.04 Å; nearest metal In at 2.98 Å", "moved_from_there_Å": 0.19, "spin_in_s,_p_and_d": {"r²SCAN": "0.009 0.013 0.003", "LAK": "0.010 0.013 0.003", "HSE06": "0.010 0.012 0.003"}, "isotropic_coupling_MHz": {"r²SCAN": 175, "LAK": 180, "HSE06": 182}, "principal_values_MHz": {"r²SCAN": [166, 167, 193], "LAK": [171, 172, 199], "HSE06": [173, 174, 200]}}, {"nucleus": "⁶⁷Zn of atom 64", "neighbours": "O at 1.96, 2.00, 2.01 and 2.07 Å; nearest metal In at 2.95 Å", "from_the_defect_Å": 2.26, "in_the_perfect_film": "O at 1.99, 2.05, 2.06, 2.13, 2.20 and 2.27 Å; nearest metal Zn at 2.86 Å", "moved_from_there_Å": 0.25, "spin_in_s,_p_and_d": {"r²SCAN": "0.005 0.007 0.011", "LAK": "0.004 0.006 0.012", "HSE06": "0.005 0.007 0.010"}, "isotropic_coupling_MHz": {"r²SCAN": 22.1, "LAK": 17.3, "HSE06": 22.4}, "principal_values_MHz": {"r²SCAN": [18.7, 19.5, 28.0], "LAK": [13.4, 14.5, 23.9], "HSE06": [19.0, 19.7, 28.4]}}, {"nucleus": "¹¹⁵In of atom 2", "neighbours": "O at 2.15, 2.17, 2.18, 2.21, 2.23 and 2.24 Å; nearest metal Zn at 3.07 Å", "from_the_defect_Å": 6.02, "in_the_perfect_film": "O at 2.16, 2.16, 2.17, 2.21, 2.22 and 2.23 Å; nearest metal Zn at 3.10 Å", "moved_from_there_Å": 0.07, "spin_in_s,_p_and_d": {"r²SCAN": "0.003 0.001 0.000", "LAK": "0.003 0.001 0.000", "HSE06": "0.003 0.001 0.000"}, "isotropic_coupling_MHz": {"r²SCAN": 107, "LAK": 78, "HSE06": 80}, "principal_values_MHz": {"r²SCAN": [106, 106, 109], "LAK": [77, 77, 80], "HSE06": [79, 79, 83]}}], "ESR_pattern's_standard_deviation_mT": {"whole": {"r²SCAN": 674.8, "LAK": 709.2, "HSE06": 725.7}, "without_the_nucleus_that_adds_most": {"r²SCAN": 16.4, "LAK": 12.5, "HSE06": 12.5}}, "run_times": ["r²SCAN single point with spin, and hyperfine couplings, in VASP (168 atoms): 1,568 s on 16 vCPUs (Intel Xeon).", "LAK single point with spin, and hyperfine couplings, in VASP (168 atoms): 1,645 s on 16 vCPUs (Intel Xeon).", "HSE06 single point with spin, and hyperfine couplings, in VASP (168 atoms): 3,866 s on 32 vCPUs (AMD EPYC)."]}